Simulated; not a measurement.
{"material": "amorphous SiO₂/largely crystalline HfO₂ with an oxide layer of 75% Sr and 25% Eu", "family": "dipole layers between amorphous silica and largely crystalline hafnia", "design": {"dopant": "Eu", "codopant": "Sr", "share": 75}, "added_cations_1e14_per_cm2": {"Eu": 1.81, "Sr": 5.44}, "method": "Learned potentials made this structure. NEP89 quenched the two films, and PET-MAD relaxed them, and then, with every mass set to 25 u, melted the middle of the stack at 5000 K, held it at 3200 K for 4.5 ps, cooled it to 1400 K in 9 ps and then to 100 K, and relaxed it. r²SCAN in VASP at 420 eV (PAW, Γ point, dipole correction) then relaxed it for up to 12 steps, towards 0.12 eV/Å. Atoms tagged 0 stayed where the potentials put them, and those tagged 2 moved as one body. A threshold shift is the vacuum step of a blank, which is the same stack with a layer of HfO₂, less this stack's. The learned potential is poor for open 4f shells, so it melted Y in place of Eu, and only the DFT relaxation tells the two apart. There Eu is trivalent, with its 4f electrons held in the core, so their levels are left out of the gap. Our DFT code has no PAW file of Eu, Gd or Yb with 4f in the core, so VASP calculated these cells. The undoped ones are our DFT code's.", "check_against_measurements": "This method missed its check: for six elements, differences between mean shifts were 0.32 V off, where 0.25 was allowed and predicting no change gives 0.44. That supports a large change's direction, and not its size. The other quantities are unchecked. No measured shift was compared for Eu. Measured with Sr alone, in other stacks: the most negative of five caps of unknown dose (Kirsch et al., Applied Physics Letters, 2008), whose shifts were 0.25 to 0.6 V in size (Sivasubramani et al., VLSI Symposium 2007).", "limits": "There is no silicon channel, gate metal or fixed charge, and the layer was put at the interface by hand. The potentials have no explicit long-range electrostatics. PET-MAD's energies favour large dipoles more than r²SCAN's do, so it probably exaggerates differences between layers. The slab's free faces can set its gap. The melt's height is fixed by an assumed volume for each oxide, which the added thickness mostly repeats.", "note": "This is one small glass. Its step scatters from glass to glass by 0.6 to 1.2 V, depending on the layer, so only the mean of many is a prediction. A state's shares are of its weight inside VASP's PAW spheres, and another division would give other shares.", "zero_of_the_shifts": "The blank only adds HfO₂ to HfO₂, which should shift nothing, yet its vacuum step lies 0.26 ± 0.05 V from that of the stack with no layer, for an unknown cause. So the zero of these shifts is unsure by about that much, and those from the blank were mostly more negative than the measured ones.", "threshold_shift_of_all_cells_V": {"mean": -1.008, "standard_error": 0.083, "cells": 128, "mean_from_the_stack_with_no_layer": -0.743}, "r2SCAN": {"vacuum_step_hafnia_less_silica_eV": -0.534, "slab_gap_eV": 4.23, "highest_filled_state_shares": {"Si": 0.0, "O": 0.94, "Hf": 0.06, "Eu": 0.0, "Sr": 0.0}, "lowest_empty_state_shares": {"Si": 0.2, "O": 0.41, "Hf": 0.2, "Eu": 0.11, "Sr": 0.07}, "threshold_shift_V": -1.487, "largest_force_left_eV_per_angstrom": 0.108, "dopants": {"Eu": {"effective_coordination_number": 5.29, "oxygen_bond_angstrom": 2.283, "share_of_its_oxygens_on_Si": 0.27, "share_of_its_oxygens_on_Hf": 0.82}, "Sr": {"effective_coordination_number": 5.21, "oxygen_bond_angstrom": 2.54, "share_of_its_oxygens_on_Si": 0.62, "share_of_its_oxygens_on_Hf": 0.59}}, "Si_O_Si_bridges": 40, "oxygens_on_one_Si": 16, "O_O_bonds": 0}, "structure_from_the_learned_potentials": {"cell_angstrom": [10.5, 10.5, 29.0], "elements": "Si O O Si O O Si O O O O O O O O O O O Si Si O Si O O O O Si Si O O Si O O Si Si O Si O Si Si O O O O Si Si O O O O O O O Si Si O O O Si Si Si O O Si O O O Si O O O Si O Hf Hf O Hf O O O Hf O O Hf O O O O O O Hf Hf Hf O O O O Hf O Hf Hf O O Hf Hf O O Hf O Hf Hf O Hf O Hf O Hf O O O O O Hf O O Hf O O O Hf O O O O O O O O O O O Hf O Hf O O Eu Sr Eu O O O Sr O Sr O Sr O Sr O Sr", "tags": "11011001011100100110111101100100010001010000011110010010001101101000101011122212211221222112121122221112122112222112111122112212112121122122111211111111111111111", "positions_angstrom": [[6.665, 0.155, 11.28], [5.434, 6.001, 11.742], [6.627, 9.704, 5.383], [9.891, 0.669, 11.24], [7.872, 6.734, 11.814], [6.718, 4.893, 7.577], [4.509, 2.993, 8.29], [5.868, 2.954, 9.171], [7.6, 8.615, 7.675], [10.387, 0.428, 12.779], [7.649, 3.211, 13.109], [5.142, 2.501, 17.693], [5.556, 5.339, 5.24], [1.045, 4.351, 5.901], [3.812, 10.054, 9.955], [8.348, 3.036, 8.24], [1.243, 9.675, 5.514], [7.372, 4.817, 10.17], [1.055, 5.971, 11.085], [0.204, 8.68, 6.29], [0.663, 7.18, 15.508], [9.987, 0.008, 14.303], [3.29, 10.461, 12.461], [3.482, 6.553, 9.793], [4.457, 6.346, 7.359], [9.794, 4.21, 14.21], [1.127, 8.578, 16.159], [7.862, 9.688, 6.46], [9.864, 2.401, 6.203], [1.444, 4.425, 10.397], [4.021, 10.445, 8.4], [7.293, 3.114, 5.792], [2.915, 6.08, 5.267], [1.252, 2.877, 9.907], [3.371, 5.82, 8.422], [4.822, 3.277, 6.711], [7.117, 3.914, 8.821], [6.692, 9.893, 9.823], [1.555, 5.878, 6.156], [6.705, 6.228, 10.822], [3.652, 4.265, 8.84], [3.831, 10.454, 5.279], [1.917, 5.953, 7.737], [3.85, 1.557, 8.489], [6.113, 4.17, 6.238], [3.708, 0.752, 11.171], [6.436, 7.314, 9.652], [2.229, 6.23, 12.133], [6.368, 9.571, 12.445], [1.891, 1.73, 6.132], [5.171, 9.845, 7.418], [2.653, 2.072, 10.651], [8.015, 0.734, 6.948], [0.844, 2.901, 6.637], [5.522, 2.398, 16.108], [9.223, 9.119, 5.782], [2.683, 10.059, 7.564], [0.941, 3.118, 8.25], [10.446, 8.587, 9.491], [7.394, 8.552, 9.247], [2.395, 0.167, 6.077], [10.176, 5.544, 11.747], [8.545, 4.288, 16.462], [8.362, 2.306, 6.769], [0.098, 9.995, 10.333], [4.749, 7.971, 5.36], [0.517, 7.113, 5.899], [4.431, 6.442, 5.745], [8.886, 8.255, 9.772], [0.293, 8.938, 7.897], [0.004, 2.072, 10.606], [5.069, 9.499, 5.819], [0.198, 8.824, 17.554], [0.784, 2.163, 19.533], [10.492, 5.294, 15.81], [3.627, 9.274, 21.941], [4.744, 7.526, 22.23], [6.109, 0.523, 23.702], [2.729, 8.663, 19.485], [3.625, 5.78, 21.941], [4.742, 0.525, 22.227], [2.732, 6.258, 18.146], [7.805, 5.896, 14.224], [7.408, 9.268, 23.33], [3.627, 2.277, 21.939], [8.033, 6.001, 19.218], [8.877, 5.772, 21.941], [6.153, 2.269, 21.743], [8.552, 0.519, 23.752], [4.177, 1.762, 15.483], [6.715, 6.013, 15.951], [2.159, 9.273, 23.334], [9.12, 7.416, 18.327], [3.303, 4.027, 23.753], [4.823, 4.112, 20.101], [8.259, 7.07, 16.568], [8.552, 4.017, 23.751], [4.741, 4.028, 22.227], [8.556, 7.521, 23.758], [7.404, 2.268, 23.328], [8.611, 4.919, 12.699], [1.466, 4.128, 15.994], [1.617, 0.637, 18.499], [2.156, 2.275, 23.329], [3.862, 7.854, 18.161], [0.86, 4.025, 23.703], [8.878, 9.268, 21.941], [0.956, 9.439, 19.535], [5.482, 6.041, 17.668], [9.996, 7.52, 22.233], [9.992, 4.02, 22.228], [0.907, 9.264, 21.75], [7.407, 5.77, 23.33], [10.198, 0.438, 20.171], [6.188, 9.573, 19.508], [3.308, 7.527, 23.76], [8.934, 4.098, 18.509], [5.284, 9.287, 17.746], [10.163, 3.99, 20.126], [4.808, 0.513, 20.154], [6.155, 9.267, 21.746], [6.115, 7.521, 23.704], [6.1, 5.62, 19.589], [10.44, 7.596, 19.964], [6.11, 4.024, 23.702], [2.156, 5.776, 23.333], [10.307, 5.612, 17.893], [0.903, 2.269, 21.745], [7.161, 3.703, 19.242], [8.221, 2.918, 14.941], [6.154, 5.77, 21.745], [9.902, 2.379, 18.041], [0.904, 5.769, 21.748], [7.974, 8.894, 18.876], [8.803, 9.463, 14.444], [3.302, 0.526, 23.752], [8.876, 2.268, 21.938], [5.85, 7.566, 15.036], [0.865, 7.52, 23.709], [0.861, 0.525, 23.703], [7.104, 0.85, 19.097], [5.753, 2.233, 19.57], [5.194, 7.512, 19.931], [9.992, 0.519, 22.228], [9.637, 1.4, 15.127], [0.79, 7.332, 10.12], [1.338, 5.546, 19.568], [3.559, 4.356, 17.196], [7.456, 8.035, 13.59], [0.8, 9.916, 15.174], [5.991, 3.918, 15.61], [5.345, 1.203, 11.241], [3.756, 4.454, 11.431], [8.237, 0.737, 11.31], [4.683, 9.836, 15.27], [6.893, 1.519, 15.827], [1.646, 1.718, 16.225], [2.083, 3.534, 18.974], [8.632, 0.316, 17.404], [2.727, 8.687, 16.484], [3.788, 8.025, 11.548]]}, "structure_after_r2SCAN": {"cell_angstrom": [10.5, 10.5, 29.0], "elements": "Si O O Si O O Si O O O O O O O O O O O Si Si O Si O O O O Si Si O O Si O O Si Si O Si O Si Si O O O O Si Si O O O O O O O Si Si O O O Si Si Si O O Si O O O Si O O O Si O Hf Hf O Hf O O O Hf O O Hf O O O O O O Hf Hf Hf O O O O Hf O Hf Hf O O Hf Hf O O Hf O Hf Hf O Hf O Hf O Hf O O O O O Hf O O Hf O O O Hf O O O O O O O O O O O Hf O Hf O O Eu Sr Eu O O O Sr O Sr O Sr O Sr O Sr", "tags": "11011001011100100110111101100100010001010000011110010010001101101000101011122212211221222112121122221112122112222112111122112212112121122122111211111111111111111", "positions_angstrom": [[6.609, 0.252, 11.213], [5.343, 5.978, 11.628], [6.627, 9.704, 5.383], [9.802, 0.8, 11.133], [7.75, 6.872, 11.721], [6.718, 4.893, 7.577], [4.509, 2.993, 8.29], [5.88, 2.943, 9.149], [7.6, 8.615, 7.675], [10.267, 0.574, 12.67], [7.606, 3.323, 12.924], [4.951, 2.746, 17.44], [5.556, 5.339, 5.24], [1.045, 4.351, 5.901], [3.763, 10.065, 9.956], [8.348, 3.036, 8.24], [1.243, 9.675, 5.514], [7.357, 4.868, 10.145], [1.02, 6.035, 11.013], [0.204, 8.68, 6.29], [0.519, 7.483, 15.262], [9.863, 0.316, 14.218], [3.288, 10.519, 12.468], [3.41, 6.581, 9.784], [4.457, 6.346, 7.359], [9.69, 4.474, 14.021], [0.992, 8.866, 15.96], [7.862, 9.688, 6.46], [9.864, 2.401, 6.203], [1.459, 4.474, 10.377], [4.021, 10.445, 8.4], [7.293, 3.114, 5.792], [2.915, 6.08, 5.267], [1.236, 2.933, 9.892], [3.371, 5.82, 8.422], [4.822, 3.277, 6.711], [7.117, 3.914, 8.821], [6.624, 9.924, 9.789], [1.555, 5.878, 6.156], [6.611, 6.283, 10.742], [3.652, 4.265, 8.84], [3.831, 10.454, 5.279], [1.917, 5.953, 7.737], [3.85, 1.557, 8.489], [6.113, 4.17, 6.238], [3.663, 0.788, 11.139], [6.371, 7.348, 9.559], [2.121, 6.261, 12.151], [6.336, 9.721, 12.422], [1.891, 1.73, 6.132], [5.171, 9.845, 7.418], [2.599, 2.087, 10.637], [8.015, 0.734, 6.948], [0.844, 2.901, 6.637], [5.375, 2.661, 15.866], [9.223, 9.119, 5.782], [2.683, 10.059, 7.564], [0.941, 3.118, 8.25], [10.415, 8.667, 9.486], [7.358, 8.588, 9.241], [2.395, 0.167, 6.077], [10.062, 5.625, 11.492], [8.363, 4.607, 16.264], [8.362, 2.306, 6.769], [0.031, 10.122, 10.252], [4.749, 7.971, 5.36], [0.517, 7.113, 5.899], [4.431, 6.442, 5.745], [8.856, 8.331, 9.782], [0.293, 8.938, 7.897], [-0.064, 2.198, 10.55], [5.069, 9.499, 5.819], [0.036, 9.112, 17.325], [0.609, 2.509, 19.303], [10.382, 5.586, 15.594], [3.416, 9.633, 21.666], [4.533, 7.885, 21.955], [5.898, 0.882, 23.428], [2.42, 8.716, 19.268], [3.414, 6.138, 21.667], [4.531, 0.884, 21.952], [2.564, 6.575, 17.686], [7.609, 5.933, 14.045], [7.197, 9.627, 23.056], [3.416, 2.636, 21.665], [7.847, 6.331, 18.896], [8.666, 6.131, 21.667], [5.942, 2.628, 21.469], [8.341, 0.878, 23.478], [4.068, 2.026, 15.155], [6.546, 6.191, 15.761], [1.948, 9.632, 23.06], [8.911, 7.756, 18.016], [3.092, 4.386, 23.479], [4.64, 4.456, 19.829], [8.093, 7.381, 16.212], [8.341, 4.376, 23.477], [4.531, 4.386, 21.953], [8.346, 7.88, 23.484], [7.193, 2.627, 23.054], [8.503, 5.048, 12.493], [1.338, 4.412, 15.738], [1.474, 0.928, 18.342], [1.945, 2.634, 23.055], [3.696, 8.139, 17.922], [0.649, 4.384, 23.429], [8.668, 9.627, 21.666], [0.767, 9.748, 19.326], [5.312, 6.358, 17.452], [9.785, 7.879, 21.958], [9.781, 4.379, 21.954], [0.696, 9.622, 21.476], [7.196, 6.128, 23.056], [9.984, 0.784, 19.895], [5.986, 9.908, 19.254], [3.097, 7.886, 23.486], [8.764, 4.446, 18.288], [5.054, 9.61, 17.524], [9.997, 4.338, 19.874], [4.612, 0.86, 19.891], [5.944, 9.626, 21.472], [5.904, 7.88, 23.429], [5.937, 5.946, 19.352], [10.144, 7.967, 19.71], [5.899, 4.382, 23.427], [1.945, 6.134, 23.059], [10.129, 5.958, 17.626], [0.692, 2.628, 21.471], [6.98, 4.039, 18.988], [8.145, 3.198, 14.774], [5.943, 6.129, 21.471], [9.755, 2.742, 17.804], [0.694, 6.128, 21.473], [7.736, 9.2, 18.55], [8.64, 9.851, 14.499], [3.092, 0.885, 23.478], [8.665, 2.627, 21.663], [5.662, 7.699, 14.802], [0.654, 7.879, 23.434], [0.65, 0.884, 23.428], [6.916, 1.174, 18.888], [5.576, 2.563, 19.321], [4.994, 7.842, 19.681], [9.782, 0.878, 21.954], [9.591, 1.756, 14.968], [0.805, 7.457, 10.119], [1.222, 5.966, 19.285], [3.436, 4.643, 16.928], [7.479, 8.199, 13.62], [0.701, 10.221, 15.009], [5.746, 4.212, 15.395], [5.275, 1.277, 11.171], [3.65, 4.428, 11.62], [8.156, 0.872, 11.158], [4.488, 10.076, 14.867], [6.793, 1.854, 15.64], [1.565, 1.991, 16.084], [1.905, 3.847, 18.69], [8.512, 0.668, 17.244], [2.585, 8.994, 16.272], [3.719, 8.019, 11.571]]}, "run_times": ["melt and quench of 2 cells with the learned potential PET-MAD, 64 runs (161 atoms): 1,931 to 5,747 s each on 4 vCPUs (AMD EPYC, Intel Xeon).", "r²SCAN relaxation in VASP, 128 runs (161 atoms): 1,063 to 5,224 s each on 16 vCPUs (AMD EPYC, Intel Xeon).", "HSE06 single point in VASP, 4 runs (161 atoms): 1,303 to 2,457 s each on 16 vCPUs (AMD EPYC, Intel Xeon)."]}